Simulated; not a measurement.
{"formula": "YScIn2", "space_group": "P4/mmm", "property": "Bader charges", "method": {"name": "r²SCAN, with Bader's analysis of the density", "program": "our DFT code", "known_error": "In our tests on over 100 crystals, our DFT code's and VASP's mean charges of an element differed by 0.01 e in the median, and by about 0.3 e at most, in perchlorates, where our DFT code's match a calculation with all the electrons."}, "notes": ["A Bader charge is not an oxidation state: in a salt it's usually smaller, and in an alloy it also counts how the atoms share the space.", "Our own script averages the atoms' charges, and gives any maximum of the density on a bond between two like atoms of a non-metal or metalloid to those atoms.", "Electrons between the atoms, as in an electride, count as an atom's unless the density has a maximum there.", "The remaining notes are on the crystal's structure and ground state.", "r²SCAN can give a metal moments that are too large, or that the real one lacks, and can choose the wrong order."], "values": {"mean_charges_e": {"Y": 1.34, "Sc": 1.24, "In": -1.29}, "mean_basin_volumes_Å3": {"Y": 17.9, "Sc": 14.8, "In": 32.4}}, "structure": {"cell": {"a": 4.695, "c": 4.425}, "sites": [["Y", "1a", 0, 0, 0], ["Sc", "1c", 0.5, 0.5, 0], ["In", "2e", 0, 0.5, 0.5]], "relaxed_in": "r²SCAN", "starting_structure": "a calculated one from the Alexandria database"}, "ground_state": {"method": "r²SCAN", "program": "our DFT code", "energy_above_hull_meV_per_atom": 20, "magnetic_order": "antiferromagnetic"}, "run_times": {"this_property": ["Our DFT code, r²SCAN single point with Bader charges (8 atoms, 1,152 k-points, spin-polarised): 23 s on 16 vCPUs (AMD EPYC)."]}}